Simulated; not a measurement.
{"formula": "LiMgPdF6", "space_group": "P4_2nm", "property": "relaxed structure and formation energy", "method": {"name": "r²SCAN", "program": "dft", "known_error": "On oxides and halides in our tests, it missed measured formation enthalpies by 0.07 eV per atom and volumes by 1% on average. Its competing phases and elements may have used any of our builds. Put on one zero, their energies agreed within 0.13 meV per atom in nine of ten, but about one magnetic run in fifty ended in another state."}, "notes": ["A learned potential took the relaxation's first steps, and DFT finished it. No distortion of lower symmetry was looked for, except any that an order of spins or orbitals brings, so the crystal may be unstable against one.", "The hull is built from a list of measured and predicted phases of these elements, in the same method. Most of those were relaxed by a learned potential and then loosely by DFT, which in a few left the potential's cell as it was.", "In our tests the cohesive energies of 22 transition metals missed by 0.4 eV per atom on average, and a compound carries its elements' errors in proportion.", "A label such as F1 counts that element's sites, in the structure's order.", "The formation energy is relative to bcc Li, hcp Mg, fcc Pd (ferromagnetic in r²SCAN, unlike the real metal; the moments lower that metal by about 10 meV per Pd atom) and F₂ molecules.", "Our list of phases has no other structure of this formula, so none was compared.", "r²SCAN can choose the wrong magnetic order, or give one to a crystal that really has none."], "caution": "Some of these results are doubtful; see the notes after them.", "values": {"formation_energy_eV_per_atom": -2.626, "energy_above_hull_meV_per_atom": 36, "cohesive_energy_eV_per_atom": 4.03, "band_gap_eV": 0.69, "gap_is_direct": true, "least_direct_gap_eV": 0.69, "density_g_per_cm3": 4.17, "volume_Å3_per_atom": 11.14, "magnetic_order": "ferromagnetic", "kind_of_order_is_decided_in_this_method": false, "net_moment_μB_per_formula_unit": 1.0, "dimensions_of_bonding": 3, "is_polar": true, "nearest_neighbours_Å": {"Mg–F": 1.94, "Pd–F": 1.94, "Li–F": 1.95}, "neighbours": {"Li": "6 F (2 at 1.95, 2 at 1.98 and 2 at 2.13 Å) [LiF₆ octahedron, angles 76 to 101°]", "Mg": "6 F (2 at 1.94, 2 at 1.99 and 2 at 2.06 Å) [MgF₆ octahedron, angles 79 to 100°]", "Pd": "6 F (2 at 1.94, 2 at 2.07 and 2 at 2.08 Å) [PdF₆ octahedron, angles 77 to 102°]", "F1": "1 Li at 1.95 Å, 1 Mg at 1.99 Å and 1 Pd at 2.08 Å", "F2": "1 Pd at 1.94 Å, 1 Mg at 2.06 Å and 1 Li at 2.13 Å", "F3": "1 Mg at 1.94 Å, 1 Li at 1.98 Å and 1 Pd at 2.07 Å"}, "shortest_distances_of_other_pairs_Å": {"Li–Pd": 3.1, "Mg–Pd": 3.14, "Li–Mg": 3.27}, "lowest_mixture_of_other_formulas": [{"formula": "Li2PdF6", "space_group": "P4_2/mnm", "share_of_atoms": 0.5, "formation_energy_eV_per_atom": -2.296, "structure_is_from": "the Materials Project"}, {"formula": "MgF2", "space_group": "P4_2/mnm", "share_of_atoms": 0.333, "formation_energy_eV_per_atom": -3.835, "structure_is_from": "the Materials Project"}, {"formula": "PdF2", "space_group": "Pa-3", "share_of_atoms": 0.167, "formation_energy_eV_per_atom": -1.412, "structure_is_from": "the Materials Project"}], "energy_above_that_mixture_meV_per_atom": 36}, "structure": {"cell": {"a": 4.595, "c": 9.502}, "sites": [["Li", "2a", 0, 0, 0], ["Mg", "2a", 0, 0, 0.3442], ["Pd", "2a", 0, 0, 0.6742], ["F", "4c", 0.1995, 0.1995, 0.5025], ["F", "4c", 0.2017, 0.2017, 0.1771], ["F", "4c", 0.2014, 0.2014, 0.8431]], "relaxed_in": "r²SCAN", "before_relaxation": {"source": "a calculated one from the Alexandria database", "space_group": "P4_2nm", "cell": {"a": 4.683, "c": 9.656}, "sites": [["Li", "2a", 0, 0, 0], ["Mg", "2a", 0, 0, 0.343], ["Pd", "2a", 0, 0, 0.6734], ["F", "4c", 0.1979, 0.1979, 0.5014], ["F", "4c", 0.2016, 0.2016, 0.1764], ["F", "4c", 0.202, 0.202, 0.8416]]}}, "notes_on_the_results": {"notes": ["The lowest orders that were compared lie within 1 meV per magnetic atom of each other, so in this method the crystal would order only below about 10 K, if at all, unless other pairs of spins couple more strongly.", "Through its 6 F, Li shares edges with 1 Mg and 1 Pd, and corners with 4 Mg and 4 Pd. Through its 6 F, Mg shares edges with 1 Li and 1 Pd, and corners with 4 Li and 4 Pd. Through its 6 F, Pd shares edges with 1 Li and 1 Mg, and corners with 4 Li and 4 Mg.", "The PdF₂ in the mixture lies 2 meV per atom below its usual form, which is in space group P4_2/mnm (COD 2310524).", "The magnetic order is undecided, since the lowest states are too close to rank with confidence.", "The gap depends on the order: in r²SCAN and on the same k-points, another state, with opposed spins and no net moment, has a gap that is 0.05 eV wider.", "The band gap is direct, at M. Both edges of the gap belong to the majority spin. The conduction bands are as low at A, to within 0.01 eV.", "Without a U, the gap in r²SCAN of a compound with moments on an open d shell can be several times too narrow."]}, "run_times": {"relaxation_and_ground_state": ["The learned potential PET-MAD, first guess at the structure, which DFT may not use (18 atoms): 9 s on 4 vCPUs (Intel Xeon).", "r²SCAN single point, 8 runs: from 12 s (18 atoms, 64 k-points, light settings) to 48 s (18 atoms, 200 k-points, spin-polarised) on 4 vCPUs (Intel Xeon), summing to 4.1 min.", "r²SCAN single point, 6 runs (spin-polarised): from 10 s (36 atoms, 32 k-points, light settings) to 34 s (36 atoms, 100 k-points) on 16 vCPUs, summing to 2.1 min.", "r²SCAN relaxation (18 atoms, 100 k-points, spin-polarised, 6 steps): 23 s on 16 vCPUs (Intel Xeon).", "r²SCAN single point with band energies, 2 runs (18 atoms, 200 k-points, spin-polarised): 11 s (bands at 72 k-points) and 21 s (bands at 6 k-points) on 16 vCPUs.", "Together these used 65 vCPU-minutes."]}}